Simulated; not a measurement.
{"formula": "CsCdFe2Cl8", "space_group": "P-1", "property": "magnetic ground state among collinear orders", "method": {"name": "r²SCAN+U+rVV10 (U = 2.5 eV on Fe)", "program": "dft", "known_error": "On oxides and halides with a U in our tests, it told rightly whether a magnet has a net moment or is an antiferromagnet in 158 of 184, missed measured ordered moments by 0.3 μB on average, and gave an order to 10 of 11 that really have none. Its competing phases and elements may have used any of our builds. Put on one zero, their energies agreed within 0.13 meV per atom in nine of ten, but about one magnetic run in fifty ended in another state."}, "notes": ["The moments are spins alone, and a site's is that within a sphere whose radius is about 0.4 of its atom's shortest bond.", "A label such as Fe1 counts that element's sites, in the structure's order.", "In our tests on five chlorides and bromides, the gap in r²SCAN with a U was up to 1.5 eV too narrow.", "With a U, an order of the d orbitals can distort a crystal far more than it really does."], "caution": "Some of these results are doubtful; see the notes after them.", "values": {"magnetic_order": "ferromagnetic", "kind_of_order_is_decided_in_this_method": false, "net_moment_μB_per_formula_unit": 9.0, "magnetisation_T": 0.33, "site_moments_μB": {"Fe1": 3.48, "Fe2": 3.88, "Cl1": 0.06, "Cl8": 0.17, "Cl4": 0.13, "Cl7": 0.04, "Cl5": 0.14, "Cl2": 0.04, "Cl6": 0.13, "Cl3": 0.04}, "list_of_orders_from_another_structure_or_filling": [{"order": "parallel spins", "energy_meV_per_magnetic_atom": 0}, {"order": "spins opposed in none of the Fe–Fe pairs at 5.73 Å, none at 5.79 Å and all at 5.92 Å", "energy_meV_per_magnetic_atom": 0.9}, {"order": "spins opposed in half of the Fe–Fe pairs at 5.73 Å, all at 5.79 Å and all at 5.92 Å", "energy_meV_per_magnetic_atom": 4.2}, {"order": "spins opposed in half of the Fe–Fe pairs at 5.73 Å, all at 5.79 Å and none at 5.92 Å", "energy_meV_per_magnetic_atom": 5.2}, {"order": "spins opposed in all of the Fe–Fe pairs at 5.73 Å, all at 5.79 Å and none at 5.92 Å", "energy_meV_per_magnetic_atom": 5.5}]}, "structure": {"cell": {"a": 6.412, "b": 9.812, "c": 11.02, "alpha": 112.08, "beta": 90.22, "gamma": 90.49}, "sites": [["Cs", "1a", 0, 0, 0], ["Cs", "1f", 0.5, 0, 0.5], ["Cd", "1e", 0.5, 0.5, 0], ["Cd", "1g", 0, 0.5, 0.5], ["Fe", "2i", 0.0003, 0.257, 0.7555], ["Fe", "2i", 0.4954, 0.2551, 0.2519], ["Cl", "2i", 0.0062, 0.0085, 0.6738], ["Cl", "2i", 0.1657, 0.659, 0.3935], ["Cl", "2i", 0.1697, 0.661, 0.0447], ["Cl", "2i", 0.1753, 0.6673, 0.7312], ["Cl", "2i", 0.3133, 0.3264, 0.115], ["Cl", "2i", 0.3434, 0.3284, 0.4466], ["Cl", "2i", 0.3519, 0.3328, 0.7748], ["Cl", "2i", 0.4971, 0.0149, 0.1699]], "relaxed_in": "r²SCAN+U+rVV10 (U = 2.5 eV on Fe)", "starting_structure": "a calculated one from the Alexandria database"}, "ground_state": {"method": "r²SCAN+U+rVV10", "program": "dft", "energy_above_hull_meV_per_atom": 58}, "notes_on_the_results": {"notes": ["By their coarse meshes of k-points, the list's energies can be several meV off.", "The runs in the list of orders had another structure, spin state or filling of the orbitals than the ground state, so their energies don't measure the coupling of its spins.", "The crystal's relaxation began in space group R-3 with 12 atoms in the primitive cell, and didn't keep that symmetry.", "The magnetic order is undecided, since the lowest states are too close to rank with confidence. One of them has opposed spins and no net moment, and the values are for another.", "This is the lowest state found from 23 collinear starts. The list's distances and energies, per Fe, are from rougher runs with fewer k-points, on the structure to which parallel spins first relaxed. With the two compared states relaxed and with the full k-points, the best other state (spins opposed in 3/4 of the pairs at 5.73 Å, none at 5.79 Å and all at 5.92 Å) lies 0.3 meV per Fe higher. The gap depends on the order: in r²SCAN+U+rVV10 and on the same k-points, another state, with opposed spins and no net moment, has a gap that is 0.10 eV wider. The list leaves out further states, from +5.4 up.", "Parallel spins gain 73 meV per Fe by a distortion that changes the crystal's symmetry, to which an opposed order led, and the comparison allows for that.", "The electrons with a U may settle in several states, and this is the lowest that a search found in this cell. The orbitals with a U have less symmetry than the starting structure, and the atoms were free to follow. A run that starts from free atoms' orbitals, with high parallel spins, ends instead in a metal. That lies 31 meV per atom above the lowest state that a search of the orbitals finds, with both on a starting guess that a learned potential had relaxed and DFT hadn't."]}}